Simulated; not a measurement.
{"step": "Al(N(CH3)2)3Cl* → Al(N(CH3)2)3* + Cl*", "face": "θ-CuAl₂(001)", "about": "Part of a network of reactions for the thermal atomic layer deposition of CuAl2 on itself. The slab was cut from the crystal at rev-vdW-DF2's lattice (a = 6.044, c = 4.870 Å), and is 7.1 Å thick, with its lowest 55% of atoms held and Al outermost. In rev-vdW-DF2 it had the lowest surface energy of 29 endings of 9 low-index faces that aren't polar, each in its smallest cell, at chemical potentials midway between those of the film's equilibria with its two neighbouring solids. In rev-vdW-DF2's tests of this slab with Cl, CO and an adatom, a finer k-mesh than the energies' moved an energy of adsorption by up to 0.07 eV (5.8%), a wider cell (where the site was the same) by 0.02 eV (1.8%), and more held layers by 0.10 eV (8.0%), where the percentages are of those energies' mean size. The film is taken to be this form of the crystal, though it may grow in another, or be amorphous.", "method": "Plane-wave PAW DFT in our DFT code. rev-vdW-DF2 made the structures and vibrations, from starts that learned potentials proposed, and r²SCAN+rVV10, optB88-vdW and RPBE are single points on those structures. optB88-vdW is close kin to rev-vdW-DF2, so their agreement shows little, and RPBE has no dispersion, so it binds large fragments too weakly. A star marks what is adsorbed. Each fragment is alone in its cell on a clean face, where a film that grows is crowded and rough. Energies are electronic, with no zero-point energy unless they say so. The slab is Al80Cu30, with its lowest 60 atoms held, in a cell of 1.83 nm² by 27.5 Å, with a dipole correction. Its k-mesh is 2×2 shifted for structures and 3×3 for energies, which are extrapolated from a Gaussian smearing of 0.2 eV. Each energy had a search for lower electronic states. rev-vdW-DF2's also tested for a magnet, and the other methods have spin only where it found one. Wavenumbers are with the slab held still, so by the reduced mass the stretch of a bond to one of its atoms is too low, by up to about half where that atom is much the lighter. Reactants and products are each at their lowest found, and apart, from runs that aren't among those timed here. For a metal complex that any cycle doses, a whole silane, H2, O2, O3 and N2O, that is only among the forms in which it lands from the gas. Atoms count as bonded within 1.22 times the sum of their covalent radii plus 0.1 Å, and hollows of different stacking aren't told apart.", "search": "The learned potential PET-MAD began 18 scans and 40 guesses with the bonds half made, and refined the lowest, which it also tried at 24 other places. Another learned potential climbed from 32 copies of the lowest tops. DFT tried 4 of the lowest paths, and a lower one may exist. Moves between sites and conformers are taken to be faster than the step. One calculator jumped between all these structures, which is the likely cause of any warning on its trajectory's energy.", "known_errors": ["Against 15 barriers of small molecules on Ru, Rh, Ir and NiAl, derived from measurements (three are those of functionals that match molecular beams, one of them RPBE), the mean absolute error was 0.41 eV (46% of the mean size) in rev-vdW-DF2, 0.50 (55%) in r²SCAN+rVV10, 0.35 (39%) in optB88-vdW and 0.16 (18%) in RPBE. On average rev-vdW-DF2 put the 7 from the gas 0.56 eV (77%) too low, the 5 splittings on the surface 0.29 eV (31%) too low and the 3 recombinations 0.28 eV (22%) too high. In rev-vdW-DF2, 29 differences between them of over 0.2 eV (0.87 on average) were 58% off, and 86% had the right sign. So rev-vdW-DF2 missed our pass mark (0.2 eV and 25%, with differences under 50% off and 85% right in sign). RPBE met it. Trends between faces are barely tested. No measured case had a halogen, a precursor or a large ligand, or was on Mo or a silicide.", "In all 26 whole reactions that were checked against tabulated enthalpies (of metal halides, carbonyls and RuO₄), all four methods put the way from the gaseous precursor to the film too far uphill, by a mean 1.6 to 1.9 eV a molecule (47% to 57% of the mean size). Their spread doesn't show this error, and how it's shared among the steps is unknown.", "A random 162 steps were searched again on PET-MAD alone, about three times as hard and from another seed. In rev-vdW-DF2 its top was over 0.1 eV lower (about 14% of a typical barrier) in 24, and that much higher in 11. Only 10 of the lower ones were converged saddles that lead to the products, and those were at most 0.5 eV lower.", "As a test of the program alone, VASP made r²SCAN+rVV10 single points on the same structures for 1099 steps of smaller fragments without spin. Its barriers differed from our DFT code's by a mean 0.004 eV (0.6% of their mean size), and by at most 0.03."], "outcome": "The top is a saddle that was converged on DFT's forces, with a negative curvature along its mode. DFT relaxations from its two sides gave the structures before and after it. Those could stop at 0.05 eV/Å, so either may be a shelf and no true minimum.", "top_above_the_reactants_eV": {"rev-vdW-DF2": 0.95, "r²SCAN+rVV10": 1.06, "optB88-vdW": 0.95, "RPBE": 0.64, "range": "0.42 eV, 47% of their mean size (0.11 eV without RPBE)"}, "reaction_energy_eV": {"rev-vdW-DF2": 0.34, "r²SCAN+rVV10": 0.4, "optB88-vdW": 0.32, "RPBE": -0.09, "range": "0.49 eV, 170% of their mean size (0.08 eV without RPBE)", "signs": "differ, but only by RPBE's"}, "rates": {"about": "By transition-state theory, at kT/h over the highest in free energy of the top and the two sides, with no tunnelling, diffusion or count of equivalent paths. Where two fragments meet, a constant is per site, and is to be multiplied by both coverages. The adsorbate's atoms vibrate harmonically on a rigid slab, with imaginary modes and those under 50 cm⁻¹ raised to that, which understates the entropy of what is loosely bound.", "°C": [200, 300, 400], "forward": {"rev-vdW-DF2_zero_point_change_to_the_top_eV": -0.07, "rev-vdW-DF2_prefactor_over_the_top_at_300_°C_per_s": "3.8e+13", "log10_rate_constant_per_s": {"rev-vdW-DF2": [4.1, 5.8, 7.0], "r²SCAN+rVV10": [2.9, 4.8, 6.2], "optB88-vdW": [4.2, 5.8, 7.0], "RPBE": [7.4, 8.5, 9.3], "range": [4.5, 3.7, 3.1], "range_without_RPBE": [1.3, 1.0, 0.8]}}, "backward": {"rev-vdW-DF2_zero_point_change_to_the_top_eV": 0.01, "rev-vdW-DF2_prefactor_over_the_top_at_300_°C_per_s": "6.5e+11", "log10_rate_constant_per_s": {"rev-vdW-DF2": [5.2, 6.4, 7.2], "r²SCAN+rVV10": [4.7, 5.9, 6.8], "optB88-vdW": [5.0, 6.2, 7.1], "RPBE": [3.9, 5.3, 6.3], "range": [1.3, 1.1, 0.9], "range_without_RPBE": [0.5, 0.5, 0.4]}}}, "in_rev-vdW-DF2": {"apart": {"Al(N(CH3)2)3Cl*": "Al to 2 Al; N to 1 Al (×3)", "Al(N(CH3)2)3*": "Al to 3 Al; N to 1 Al (×2)", "Cl*": "Cl to 1 Al"}, "along_the_path": {"before": {"eV_against_the_top_on_the_structures_mesh": -0.5, "parting_Al1–Cl29_Å": 2.21, "bonded": "N to 1 Al (×2); Cl to 1 Al"}, "top": {"eV_against_the_top_on_the_structures_mesh": 0.0, "parting_Al1–Cl29_Å": 2.38, "bonded": "Al to 1 Al; N to 1 Al (×2); Cl to 1 Al"}, "after": {"eV_against_the_top_on_the_structures_mesh": -0.38, "parting_Al1–Cl29_Å": 3.86, "bonded": "Al to 3 Al; N to 1 Al (×2); Cl to 1 Al"}}, "at_the_top": {"bonds_to_the_slab_Å": {"Al1–Al(s)": [2.97], "N6–Al(s)": [2.06], "N15–Al(s)": [2.04], "Cl29–Al(s)": [2.49]}, "own_bonds_Å": {"Al1–N6": 1.94, "C2–N6": 1.48, "N6–C7": 1.49, "Al1–N15": 2.0, "C11–N15": 1.49, "N15–C16": 1.49, "Al1–N24": 1.82, "C20–N24": 1.45, "N24–C25": 1.45, "Al1–Cl29": 2.38}, "bader_charge_e": -1.14, "bader_charges_e": {"Al1": 2.34, "C2": 0.28, "N6": -1.51, "C7": 0.28, "C11": 0.27, "N15": -1.47, "C16": 0.25, "C20": 0.35, "N24": -1.38, "C25": 0.36, "Cl29": -0.88}, "work_function_eV": {"clean": 4.06, "with_it": 3.65}, "largest_move_of_a_slab_atom_Å": 0.58, "wavenumbers_cm-1": "54i 41 54 70 73 87 109 123 137 166 179 191 203 206 212 224 227 234 239 251 265 270 293 313 324 355 377 398 448 483 512 542 614 858 881 973 989 1007 1058 1061 1068 1072 1079 1084 1122 1129 1131 1152 1187 1198 1253 1367 1376 1396 1397 1405 1410 1416 1419 1424 1425 1428 1433 1436 1445 1450 1454 1458 1471 2822 2838 2841 2862 2879 2885 2889 2911 2945 2950 2953 2968 2980 2988 3000 3017 3038 3046", "structure_Å": "Al1 0.00 0.00 2.89; C2 -2.88 0.01 2.80; H3 -3.80 0.56 2.54; H4 -2.89 -0.17 3.89; H5 -2.91 -0.95 2.28; N6 -1.69 0.80 2.39; C7 -1.86 2.16 2.97; H8 -2.83 2.58 2.66; H9 -1.83 2.12 4.07; H10 -1.07 2.83 2.63; C11 -0.99 -2.73 3.28; H12 -0.84 -2.46 4.34; H13 -0.78 -3.81 3.16; H14 -2.04 -2.57 3.00; N15 -0.07 -1.94 2.41; C16 1.30 -2.41 2.76; H17 1.43 -3.47 2.48; H18 1.46 -2.31 3.85; H19 2.06 -1.82 2.23; C20 1.71 0.12 5.20; H21 1.84 1.08 5.74; H22 1.96 -0.69 5.92; H23 2.47 0.09 4.40; N24 0.37 -0.04 4.67; C25 -0.60 -0.04 5.75; H26 -0.59 0.91 6.32; H27 -1.62 -0.20 5.39; H28 -0.39 -0.85 6.49; Cl29 1.40 1.89 2.50; Al(s) -1.36 0.75 0.36; Al(s) -0.48 -2.28 0.43; Al(s) 1.20 2.84 0.21"}}, "notes": ["Whatever has over nine atoms other than H is in a wider cell than the rest. Each energy is taken against its own cell's clean slab."], "run_times": ["a search for a fragment's poses with the learned potential PET-MAD (139 atoms): 1,940 s on 16 vCPUs (Intel Xeon).", "a search for a step's saddles with the learned potential PET-MAD (139 atoms): 865 s on 16 vCPUs (Intel Xeon).", "rev-vdW-DF2 search for a saddle and its ends in our DFT code, with the learned potential PET-MAD choosing the steps, 2 runs (139 atoms): 754 to 1,342 s each on 16 vCPUs (AMD EPYC).", "rev-vdW-DF2 relaxation of a slab in our DFT code (110 atoms): 31 s on 16 vCPUs (AMD EPYC).", "rev-vdW-DF2 single point on a slab in our DFT code, with a search for lower electronic states, 3 runs (110 to 139 atoms): 26 to 611 s each on 16 vCPUs (AMD EPYC, Intel Xeon).", "r²SCAN+rVV10 single point on a slab in our DFT code, with a search for lower electronic states, 2 runs (110 to 139 atoms): 165 to 314 s each on 16 vCPUs (AMD EPYC).", "optB88-vdW single point on a slab in our DFT code, with a search for lower electronic states, 2 runs (110 to 139 atoms): 61 to 176 s each on 16 vCPUs (AMD EPYC, Intel Xeon).", "RPBE single point on a slab in our DFT code, with a search for lower electronic states, 2 runs (110 to 139 atoms): 47 to 62 s each on 16 vCPUs (AMD EPYC).", "searches for saddles and their ends with a learned potential, and not DFT (139 atoms): 16 s on one shared H100.", "rev-vdW-DF2 force constants of an adsorbate by finite differences in our DFT code, 5 runs (139 atoms): 1,149 to 3,113 s each on 16 vCPUs (Intel Xeon)."]}